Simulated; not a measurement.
{"formula": "Rb2NiPdCl6", "space_group": "Fm-3m", "property": "Bader charges", "method": {"name": "r²SCAN+U (U = 2.4 eV on Ni), with Bader's analysis of the density", "program": "our DFT code", "known_error": "In our tests on over 100 crystals, our DFT code's and VASP's mean charges of an element differed by 0.01 e in the median, and by about 0.3 e at most, in perchlorates, where our DFT code's match a calculation with all the electrons."}, "notes": ["A Bader charge is not an oxidation state: in a salt it's usually smaller, and in an alloy it also counts how the atoms share the space.", "Our own script averages the atoms' charges, and gives any maximum of the density on a bond between two like atoms of a non-metal or metalloid to those atoms.", "The remaining notes are on the crystal's structure and ground state.", "r²SCAN+U can choose the wrong magnetic order, or give one to a crystal that really has none."], "caution": "The crystal's structure or ground state is in some doubt; see the notes after the results.", "structure": {"cell": {"a": 9.864}, "sites": [["Rb", "8c", 0.25, 0.25, 0.25], ["Ni", "4a", 0, 0, 0], ["Pd", "4b", 0.5, 0.5, 0.5], ["Cl", "24e", 0.2447, 0, 0]], "relaxed_in": "r²SCAN+U (U = 2.4 eV on Ni)", "starting_structure": "a calculated one from the Open Quantum Materials Database"}, "values": {"mean_charges_e": {"Rb": 0.88, "Ni": 1.15, "Pd": 0.89, "Cl": -0.63}, "mean_basin_volumes_Å3": {"Rb": 26.2, "Ni": 10.2, "Pd": 15.4, "Cl": 27.0}}, "ground_state": {"method": "r²SCAN+U", "program": "our DFT code", "energy_above_hull_meV_per_atom": 51, "magnetic_order": "ferrimagnetic"}, "notes_on_the_results": {"notes": ["The remaining notes are on the crystal's structure and ground state.", "The crystal has moments on Pd, which has no U, and in our tests on such compounds the gap in r²SCAN+U was typically a third of HSE06's."]}, "run_times": {"this_property": ["Our DFT code, r²SCAN+U single point with Bader charges (10 atoms, 6×6×6 k-mesh, spin-polarised): 48 s on 4 vCPUs (Intel Xeon)."]}}